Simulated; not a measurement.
{"formula": "GaN", "space_group": "P6_3mc", "property": "point defect", "of": {"defect": "La on Ga's site"}, "method": {"name": "r²SCAN supercell at one k-point, searched from several starting structures in PBEsol, corrected for its size, and set against HSE06's band edges, with the energies of the states that are stable or nearly so from a larger supercell of 140 atoms", "program": "VASP 6.6.1, with our DFT code for the band edges and the permittivity, and pydefect 0.10.1 for the correction", "known_error": "This sort of defect wasn't checked systematically, but donors' levels deeper than 0.1 eV were 0.4 eV from measured ones on average, and anion vacancies' 0.6 eV; formation energies were 0.5 eV off for Schottky and Frenkel pairs, nearly all in halides, and a like calculation of neutral oxygen vacancies was 0.8 eV off; those tests had no larger supercell."}, "notes": ["Charges from +2 to −2 were calculated, in a supercell of 72 atoms whose images lie 9.5 Å apart. There, at one mean-value k-point, away from Γ, VASP relaxed 18 defect structures with PBEsol, and then, with r²SCAN, the best at each charge that the defect held. A relaxation stops, often at its first step in the second functional, once it is predicted to gain under 4 meV more in the first or 8 meV in the second, and that gain is counted. One that runs out of steps may have up to 50 meV left. The size correction (after Kumagai and Oba) uses a static permittivity of 9.6 to 10.6 by axis.", "Where La has a partly filled d or f shell, its levels are less sure, since r²SCAN misplaces such a shell.", "The remaining notes are on the crystal's structure and ground state.", "The gap in r²SCAN is typically 20 to 30% too narrow, by our tests."], "caution": "Some of these results are doubtful; see the notes after them.", "structure": {"cell": {"a": 3.183, "c": 5.183}, "sites": [["Ga", "2b", "1/3", "2/3", 0], ["N", "2b", "1/3", "2/3", 0.3768]], "relaxed_in": "r²SCAN", "starting_structure": "a calculated one from the Materials Project"}, "values": {"host_band_gap_eV": 3.2, "stable_charges": [1, 0], "transition_levels": [{"charges": "+1/0", "above_valence_band_eV": 0.34, "below_conduction_band_eV": 2.86}], "formation_energy_with_fermi_level_at_valence_band_top_eV": {"+1": 2.15, "0": 2.49}, "formation_energy_with_fermi_level_in_mid_gap_eV": 2.49, "growth_for_these_energies": {"favours_the_defect": "most", "chemical_potentials_from_elements_at_0_K_eV": {"La": -2.23, "Ga": -0.28}, "in_equilibrium_with": ["N₂ gas at 1000 K and 1 bar", "solid LaGaN (structure by analogy)"]}, "unpaired_electrons": {"+1": 1, "0": 0}, "capture_of_a_carrier": {"charge_before": 1, "captures": "electron", "zero_phonon_line_eV": 2.86, "relaxation_energy_eV": 0.48, "mean_phonon_energy_meV": 48, "huang_rhys_factor": 10.2, "classical_barrier_to_nonradiative_capture_eV": 2.92, "emission_peak_if_radiative_eV": 2.38, "emission_width_at_300_K_eV": 0.42}}, "ground_state": {"method": "r²SCAN", "program": "our DFT code", "energy_above_hull_meV_per_atom": 0, "magnetic_order": "none"}, "notes_on_the_results": {"notes": ["Aligned by the mean electrostatic potential, HSE06's valence-band top lies 0.56 eV below r²SCAN's, and its conduction-band bottom 0.30 eV above r²SCAN's, whose gap is 2.34 eV with the supercell's settings. Unless it is said below, a deep level stays put while those edges move, so its depth changes by that edge's shift.", "With r²SCAN, VASP also relaxed the states that are stable or nearly so in a larger supercell, of 140 atoms whose images lie 12.2 Å apart, and corrected them likewise. That changed their energies by −0.05 eV at +1, +0.01 eV at +1 with the hole trapped, −0.12 eV at +1 with the hole trapped in another way and −0.22 eV at 0. The results include those changes, while the structures, the relaxation that follows a capture and any other state's energy are the first cell's. Counting from the valence-band top, the first cell alone gave (+1/0) at 0.50 eV. A still larger cell might move (+1/0) and the formation energy by up to as much again, either way.", "At a charge of 0, it has 4 N at 2.28 to 2.33 Å, where Ga had 4 N at 1.95 Å. At a charge of +1, with one unpaired electron and 51% of the atoms' spin on two N, it has 4 N at 2.26 to 2.32 Å, where Ga had 4 N at 1.95 Å.", "At a charge of +1 the defect can capture an electron from the conduction-band bottom, which frees 2.86 eV. The atoms then move, by 3.2 amu^½ Å in mass-weighted distance, and give 0.48 eV to phonons, so the emission peaks at 2.38 eV. Of that relaxation, 0.16 eV is the correction for the cell's size, mostly for the ions' polarisation beyond it. The motion and its forces are only those within the cell. By the forces that set off that motion, the phonons' mean energy is 48 meV, and so the Huang–Rhys factor is 10. That makes the band 0.36 eV wide at half its height in the cold, and 0.42 eV at 300 K. The two states' parabolas cross 2.9 eV up, which is the classical barrier to capture without light. Any error in HSE06's gap passes into these energies. Stiff modes rule the phonons' mean energy, so the Huang–Rhys factor is a lower bound. In our tests in GaN, this method's emission peaks were 0.15 to 0.9 eV too low.", "With the Fermi level at the valence-band top, the formation energy is 3.46 eV at a charge of +2. By these runs that charge is never stable, and in a larger cell the defect may not keep it.", "N₂ is taken as no richer than at 1000 K and 1 bar, and all else is at 0 K. The supercell's shape and volume were held, and the strain around this La reaches its images, so the formation energies may be too high or too low.", "The level (+1/0) lies inside r²SCAN's own valence band, and would leave the gap if it moved with that edge to HSE06's. An electron that might trap itself beside it wasn't sought. Only the nearest neighbours are listed, so longer bonds may be left out. HSE06 often makes so wide a gap too narrow, by a few tenths of an eV or, in the widest, by over 2 eV, so levels may lie further from one edge or both than is given, and one just inside the true gap may be missed. The edges' error also passes into the formation energies of charged states, and of those with a shallow or localised carrier.", "The functionals r²SCAN, HSE06 and DD-RSH-CAM agree that this defect can turn positive (a donor level), and that it is stable at a charge of +1 and 0. A level counts here however deep it is, and needn't dope the crystal. The one level that can be compared is (+1/0): r²SCAN, HSE06 and DD-RSH-CAM put it 11%, 4% and 17% of the way up their gaps, and differ by 13% of the gap. These results aren't independent: each hybrid starts from r²SCAN's structures and spins and tries no other charge, and r²SCAN takes HSE06's band edges.", "Across a series of dopants on Ga's site in this crystal, r²SCAN, HSE06 and DD-RSH-CAM mostly agree on the trend of the levels that all three give as values. Among 13 dopants, 24 pairs of those levels have the same charges and lie at least 5% of the gap apart in some functional, and all three put 23 of these pairs in the same order. That leaves out any level that one of them doesn't settle, on which they may agree less. On whether a dopant can turn positive, negative, both or neither anywhere in the gap, they agree for 11 of the 13 whose stable charges all three give."]}, "run_times": {"this_property": ["Our DFT code, r²SCAN single point (4 atoms, 245 k-points): 5 s on 4 vCPUs (AMD EPYC).", "Our DFT code, HSE06 single point (4 atoms, 245 k-points): 9 s on 16 vCPUs (AMD EPYC).", "Our DFT code, r²SCAN single point with band energies (4 atoms, 486 k-points, bands at 4 k-points): 3 s on 4 vCPUs (AMD EPYC).", "Our DFT code, r²SCAN DFPT Γ-point phonons, permittivity and Born charges with their ground state (4 atoms, 486 k-points, further k-points of its own for the field's response): 17 s on 4 vCPUs (AMD EPYC).", "pydefect, finite-size charge corrections, 26 runs: 2 to 3 s each on 4 vCPUs, summing to 60 s.", "Its runs, timed or not, include those on the perfect crystal, and any on an element, but not those behind its hull of competing phases."]}}